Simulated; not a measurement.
{"formula": "Ca3Cu4Sn4", "space_group": "C2/m", "property": "plasma frequency and Fermi velocity", "method": {"name": "r²SCAN", "program": "The DFT code and BoltzTraP2 26.3.1", "known_error": "In our tests on 28 metals, its plasma frequencies missed the measured ones by 13% in the median and were mostly too high, most of all in the magnets Fe and FeSn, at 1.7 and 2.6 times the measured."}, "notes": ["BoltzTraP2 interpolated the bands from 1733 irreducible k-points. The sums over the Fermi surface are at 300 K, without spin–orbit coupling. The plasma frequency is Drude's, unscreened. All electrons are taken to have one mean free path λ, which isn't calculated. Correlations that make electrons heavier are left out."], "structure": {"cell": {"a": 25.913, "b": 4.262, "c": 4.548, "beta": 96.59}, "sites": [["Ca", "2a", 0, 0, 0], ["Ca", "4i", 0.1529, 0, 0.6375], ["Cu", "4i", 0.2515, 0, 0.3265], ["Cu", "4i", 0.4014, 0, 0.9333], ["Sn", "4i", 0.3017, 0, 0.8517], ["Sn", "4i", 0.4447, 0, 0.4629]], "relaxed_in": "r²SCAN", "starting_structure": "a calculated one from the Alexandria database"}, "values": {"plasma_frequency_eV": 4.25, "rms_fermi_velocity_1e5_m_per_s": 5.92, "resistivity_times_mean_free_path_1e-16_ohm_m2": 17.0, "lowest_plasma_frequency_eV": 3.18, "highest_plasma_frequency_eV": 5.08, "resistivity_times_mean_free_path_along_best_axis_1e-16_ohm_m2": 11.9, "resistivity_times_mean_free_path_along_worst_axis_1e-16_ohm_m2": 30.6}, "ground_state": {"method": "r²SCAN", "program": "dft", "energy_above_hull_meV_per_atom": 46, "magnetic_order": "none"}, "notes_on_the_results": {"notes": ["The plasma frequency is 5.08 eV along b, 4.26 at 8° from c and 3.18 at 8° from the normal to the bc plane, with a root mean square of 4.25. On their own k-mesh, these sums have 0.45 states per eV and atom at the Fermi level.", "The resistivity times λ is 11.9 × 10⁻¹⁶ Ω m² along b, 16.9 at 8° from c and 30.6 at 8° from the normal to the bc plane, with a harmonic mean of 17.0.", "The remaining notes are on the crystal's structure and ground state.", "Another structure of this formula, one from Alexandria in space group Immm, lies 7 meV per atom below the crystal."]}, "run_times": {"this_property": ["r²SCAN single point with band energies, 8 runs (11 atoms, 200 k-points): from 19 s (bands at 237 k-points) to 78 s (bands at 320 k-points) on 16 vCPUs, summing to 6.3 min.", "BoltzTraP2, band interpolation and Boltzmann transport, 4 runs (11 atoms, 8 bands): from 5 s (95 irreducible k-points) to 24 s (1,733 irreducible k-points) on 4 vCPUs (AMD EPYC), summing to 44 s.", "Together these used 1.7 vCPU-hours."]}}